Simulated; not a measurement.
{"step": "CCCHCHCO* → CCHCHCC* + O*", "face": "Rh(100)", "about": "Part of a network of reactions for the thermal atomic layer deposition of Rh on itself. The slab was cut from the crystal at rev-vdW-DF2's lattice (a = 3.811 Å), and is 7.6 Å thick, with its lowest 60% of atoms held. In rev-vdW-DF2 its surface energy is 14% above that of the lowest face that was tried, (111). In rev-vdW-DF2's tests of this slab with Cl, CO and an adatom, a finer k-mesh than the energies' moved an energy of adsorption by up to 0.01 eV (0.6%), a wider cell (where the site was the same) by 0.007 eV (0.4%), and more held layers by 0.02 eV (1.1%), where the percentages are of those energies' mean size.", "method": "Plane-wave PAW DFT in our DFT code. rev-vdW-DF2 made the structures and vibrations, from starts that learned potentials proposed, and r²SCAN+rVV10, optB88-vdW and RPBE are single points on those structures. optB88-vdW is close kin to rev-vdW-DF2, so their agreement shows little, and RPBE has no dispersion, so it binds large fragments too weakly. A star marks what is adsorbed. Each fragment is alone in its cell on a clean face, where a film that grows is crowded and rough. Energies are electronic, with no zero-point energy unless they say so. The slab is Rh80, with its lowest 48 atoms held, in a cell of 1.16 nm² by 25 Å, with a dipole correction. Its k-mesh is 2×2 shifted for structures and 3×3 for energies, which are extrapolated from a Gaussian smearing of 0.2 eV. Each energy had a search for lower electronic states. rev-vdW-DF2's also tested for a magnet, and the other methods have spin only where it found one. Wavenumbers are with the slab held still, so by the reduced mass the stretch of a bond to one of its atoms is too low, by up to about half where that atom is much the lighter. Reactants and products are each at their lowest found, and apart, from runs that aren't among those timed here. Atoms count as bonded within 1.22 times the sum of their covalent radii plus 0.1 Å, and hollows of different stacking aren't told apart.", "search": "The learned potential PET-MAD began 18 scans and 40 guesses with the bonds half made, and refined the lowest, which it also tried at 24 other places. Another learned potential climbed from 32 copies of the lowest tops. DFT tried 3 of the lowest paths, and a lower one may exist. Moves between sites and conformers are taken to be faster than the step. One calculator jumped between all these structures, which is the likely cause of any warning on its trajectory's energy.", "known_errors": ["Against 15 barriers of small molecules on Ru, Rh, Ir and NiAl, derived from measurements (three are those of functionals that match molecular beams, one of them RPBE), the mean absolute error was 0.41 eV (46% of the mean size) in rev-vdW-DF2, 0.50 (55%) in r²SCAN+rVV10, 0.35 (39%) in optB88-vdW and 0.16 (18%) in RPBE. On average rev-vdW-DF2 put the 7 from the gas 0.56 eV (77%) too low, the 5 splittings on the surface 0.29 eV (31%) too low and the 3 recombinations 0.28 eV (22%) too high. In rev-vdW-DF2, 29 differences between them of over 0.2 eV (0.87 on average) were 58% off, and 86% had the right sign. So rev-vdW-DF2 missed our pass mark (0.2 eV and 25%, with differences under 50% off and 85% right in sign). RPBE met it. Trends between faces are barely tested. No measured case had a halogen, a precursor or a large ligand, or was on Mo or a silicide.", "A random 162 steps were searched again on PET-MAD alone, about three times as hard and from another seed. In rev-vdW-DF2 its top was over 0.1 eV lower (about 14% of a typical barrier) in 24, and that much higher in 11. Only 10 of the lower ones were converged saddles that lead to the products, and those were at most 0.5 eV lower.", "As a test of the program alone, VASP made r²SCAN+rVV10 single points on the same structures for 1099 steps of smaller fragments without spin. Its barriers differed from our DFT code's by a mean 0.004 eV (0.6% of their mean size), and by at most 0.03."], "outcome": "The top is a saddle that was converged on DFT's forces, with a negative curvature along its mode. DFT relaxations from its two sides gave the structures before and after it. Those could stop at 0.05 eV/Å, so either may be a shelf and no true minimum.", "top_above_the_reactants_eV": {"rev-vdW-DF2": 1.16, "r²SCAN+rVV10": 1.25, "optB88-vdW": 1.14, "RPBE": 1.2, "range": "0.11 eV, 9% of their mean size (0.11 eV without RPBE)"}, "reaction_energy_eV": {"rev-vdW-DF2": 0.48, "r²SCAN+rVV10": 0.54, "optB88-vdW": 0.45, "RPBE": 0.42, "range": "0.12 eV, 25% of their mean size (0.09 eV without RPBE)", "signs": "agree"}, "rates": {"about": "By transition-state theory, at kT/h over the highest in free energy of the top and the two sides, with no tunnelling, diffusion or count of equivalent paths. Where two fragments meet, a constant is per site, and is to be multiplied by both coverages. The adsorbate's atoms vibrate harmonically on a rigid slab, with imaginary modes and those under 50 cm⁻¹ raised to that, which understates the entropy of what is loosely bound.", "°C": [200, 300, 400], "forward": {"rev-vdW-DF2_zero_point_change_to_the_top_eV": -0.05, "rev-vdW-DF2_prefactor_over_the_top_at_300_°C_per_s": "6.4e+12", "log10_rate_constant_per_s": {"rev-vdW-DF2": [0.9, 3.1, 4.5], "r²SCAN+rVV10": [0.0, 2.2, 3.8], "optB88-vdW": [1.2, 3.3, 4.7], "RPBE": [0.5, 2.7, 4.3], "range": [1.2, 1.1, 0.9], "range_without_RPBE": [1.2, 1.1, 0.9]}}, "backward": {"rev-vdW-DF2_zero_point_change_to_the_top_eV": 0.03, "rev-vdW-DF2_prefactor_over_the_top_at_300_°C_per_s": "4.0e+11", "log10_rate_constant_per_s": {"rev-vdW-DF2": [4.0, 5.3, 6.2], "r²SCAN+rVV10": [3.7, 5.0, 6.0], "optB88-vdW": [4.1, 5.3, 6.2], "RPBE": [3.0, 4.4, 5.5], "range": [1.1, 0.9, 0.7], "range_without_RPBE": [0.4, 0.3, 0.2]}}}, "in_rev-vdW-DF2": {"apart": {"CCCHCHCO*": "C to 4 Rh; C to 2 Rh (×2); C to 1 Rh (×2); O to 2 Rh", "CCHCHCC*": "C to 4 Rh (×2); C to 1 Rh", "O*": "O to 4 Rh"}, "along_the_path": {"before": {"eV_against_the_top_on_the_structures_mesh": -1.13, "parting_C7–O8_Å": 1.34, "bonded": "C to 4 Rh; C to 2 Rh (×2); C to 1 Rh (×2); O to 2 Rh"}, "top": {"eV_against_the_top_on_the_structures_mesh": 0.0, "parting_C7–O8_Å": 2.09, "bonded": "C to 4 Rh; C to 2 Rh (×2); C to 1 Rh (×2); O to 2 Rh"}, "after": {"eV_against_the_top_on_the_structures_mesh": -0.33, "parting_C7–O8_Å": 2.95, "bonded": "C to 4 Rh; C to 2 Rh (×2); C to 1 Rh (×2); O to 2 Rh"}}, "at_the_top": {"bonds_to_the_slab_Å": {"C1–Rh(s)": [2.01, 2.04, 2.29, 2.37], "C2–Rh(s)": [2.02, 2.11], "C3–Rh(s)": [2.26], "C5–Rh(s)": [2.24], "C7–Rh(s)": [1.86, 2.0], "O8–Rh(s)": [1.95, 1.97]}, "own_bonds_Å": {"C1–C2": 1.39, "C2–C3": 1.43, "C3–H4": 1.1, "C3–C5": 1.46, "C5–H6": 1.09, "C5–C7": 1.41}, "bader_charge_e": -1.28, "bader_charges_e": {"C1": -0.31, "C2": -0.23, "C3": -0.02, "H4": 0.08, "C5": -0.04, "H6": 0.09, "C7": -0.15, "O8": -0.7}, "work_function_eV": {"clean": 5.37, "with_it": 5.08}, "d_band_centre_of_the_bonded_atoms_when_clean_eV": -1.69, "largest_move_of_a_slab_atom_Å": 0.18, "wavenumbers_cm-1": "344i 186 237 283 351 360 375 387 416 452 477 500 504 673 763 848 896 1074 1180 1265 1338 1416 3034 3055", "structure_Å": "C1 0.00 0.00 1.05; C2 0.01 -1.31 1.54; C3 -0.90 -2.19 2.19; H4 -1.59 -1.75 2.92; C5 -0.84 -3.65 2.17; H6 -1.43 -4.19 2.91; C7 0.06 -4.34 1.33; O8 -0.06 -6.43 1.44; Rh(s) 1.37 -1.55 0.07; Rh(s) 1.32 1.17 0.08; Rh(s) -1.52 -1.55 0.11; Rh(s) -1.38 1.15 0.09; Rh(s) -1.51 -4.21 0.10; Rh(s) 1.41 -4.20 0.06; Rh(s) 1.34 -6.90 0.14; Rh(s) -1.42 -6.90 0.12"}}, "run_times": ["a search for a fragment's poses with the learned potential PET-MAD (88 atoms): 1,000 s on 16 vCPUs (Intel Xeon).", "a search for a step's saddles with the learned potential PET-MAD (88 atoms): 931 s on 16 vCPUs (Intel Xeon).", "rev-vdW-DF2 search for a saddle and its ends in our DFT code, with the learned potential PET-MAD choosing the steps (88 atoms): 2,921 s on 16 vCPUs (Intel Xeon).", "rev-vdW-DF2 relaxation of a slab in our DFT code (80 atoms): 67 s on 16 vCPUs (Intel Xeon).", "rev-vdW-DF2 single point on a slab in our DFT code, with a search for lower electronic states, 3 runs (80 to 88 atoms): 36 to 552 s each on 16 vCPUs (AMD EPYC).", "r²SCAN+rVV10 single point on a slab in our DFT code, with a search for lower electronic states, 2 runs (80 to 88 atoms): 157 to 425 s each on 16 vCPUs (AMD EPYC, Intel Xeon).", "optB88-vdW single point on a slab in our DFT code, with a search for lower electronic states, 2 runs (80 to 88 atoms): 94 to 129 s each on 16 vCPUs (AMD EPYC, Intel Xeon).", "RPBE single point on a slab in our DFT code, with a search for lower electronic states, 2 runs (80 to 88 atoms): 56 to 153 s each on 16 vCPUs (AMD EPYC, Intel Xeon).", "searches for saddles and their ends with a learned potential, and not DFT (88 atoms): 18 s on one shared H100.", "rev-vdW-DF2 force constants of an adsorbate by finite differences in our DFT code, 2 runs (88 atoms): 482 to 628 s each on 16 vCPUs (AMD EPYC, Intel Xeon)."]}